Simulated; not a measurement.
{"formula": "CsTl2HCl4", "space_group": "Fmm2", "property": "refractive index and optical absorption", "method": {"name": "r²SCAN with spin–orbit coupling, by independent particles, with the shift that would give HSE06's gap without the coupling, and without excitons, local fields or phonons", "program": "dft", "known_error": "In our tests it missed 15 measured gaps of compounds of Tl, Pb or Bi by 0.4 eV on average, mostly too low, and eight refractive indices were 4% too high."}, "notes": ["Each transition is smeared by 0.1 eV, which limits how well an onset is placed.", "In our tests on five halides of Tl or Pb, HSE06's gap with the coupling was 0.4 to 1.0 eV narrower than the measured one.", "The remaining notes are on the crystal's structure and ground state.", "Without spin–orbit coupling, the gap in r²SCAN+rVV10 of a halide of Tl or Pb is typically about 10% too narrow.", "With spin–orbit coupling a gap in r²SCAN+rVV10 is usually too narrow, so it needn't be nearer the real one than the gap without."], "caution": "The crystal's structure or ground state is in some doubt; see the notes after the results.", "structure": {"cell": {"a": 9.758, "b": 12.341, "c": 7.792}, "sites": [["Cs", "4a", 0, 0, 0], ["Tl", "8b", 0.25, 0.25, 0.0204], ["H", "4a", 0, 0, 0.5818], ["Cl", "8c", 0, 0.2738, 0.7659], ["Cl", "8d", 0.1593, 0, 0.5944]], "relaxed_in": "r²SCAN+rVV10", "starting_structure": "a calculated one from the Alexandria database"}, "values": {"refractive_index_at_long_wavelengths": 1.96, "electronic_permittivity": 3.82, "refractive_index_at_589_nm": 2.04, "refractive_index_at_589_nm_by_polarisation": {"along a": 2.19, "along b": 1.9, "along c": 2.02}, "birefringence_at_long_wavelengths": 0.239, "birefringence_at_589_nm": 0.287, "abbe_number": null, "onset_of_direct_absorption_at_1_per_μm_eV": 3.0, "onset_above_band_gap_eV": 0.56, "onset_of_direct_absorption_at_10_per_μm_eV": 3.92, "direct_absorption_at_589_nm_per_μm": 0, "efficiency_of_an_ideal_solar_cell_0.5_μm_thick_by_direct_absorption_percent": 4.0}, "ground_state": {"method": "r²SCAN+rVV10", "program": "dft", "energy_above_hull_meV_per_atom": 83, "magnetic_order": "none"}, "notes_on_the_results": {"notes": ["Every transition is moved up by 0.40 eV, which without the coupling would make the least direct gap 2.88 eV, as in HSE06. The coupling narrows r²SCAN's least direct gap by 0.32 eV, to 2.16 eV, which the shift makes 2.56 eV. It narrows r²SCAN's band gap by 0.36 eV, and the same change turns the 2.80 eV in HSE06 into 2.44 eV.", "Direct absorption that is under 1 per μm, but can still matter in a thick piece, begins at the least direct gap of 2.56 eV.", "Some polarisation reaches 1 per μm at 2.94 eV, and at 3.50 eV all of them do, a spread of 0.55 eV. By axis, it is first reached at 3.09 eV along a, 3.50 eV along b and 2.94 eV along c.", "Up to 10 eV, the mean ε₂, smoothed by 0.1 eV, has peaks of 2.9 at 4.6 eV, 4.5 at 6.0 eV and 5.1 at 8.5 eV.", "The mean index rises by 0.0783 from 656 to 486 nm, for an Abbe number of 13.3, which doesn't count, since the crystal absorbs at or near those wavelengths.", "Sunlight (AM1.5G) offers 6.9 mA/cm² above the band gap of 2.44 eV, of which a film 500 nm thick on a mirror, with no reflection at its front, absorbs 2.1 by direct transitions. With only the radiative loss of a perfect absorber with that gap, a film's efficiency would be 4.0%.", "Without the coupling, by the same functional and shift, absorption would reach 1 per μm at 3.32 eV, which is 0.52 eV above its band gap of 2.80 eV; the spread between polarisations would be 0.58 eV; the index at 589 nm would be 2.00; the Abbe number would be 17.3; a film's efficiency would be 1.9%.", "The remaining notes are on the crystal's structure and ground state.", "The crystal's relaxation moved far from the starting structure."]}, "run_times": {"this_property": ["r²SCAN single point, 2 runs (8 atoms): 7 s (36 k-points) and 13 s (189 k-points) on 4 vCPUs (Intel Xeon).", "r²SCAN single point with band energies, 3 runs (8 atoms, 36 k-points): from 9 s (bands at 15 k-points) to 16 s (bands at 73 k-points) on 4 vCPUs (Intel Xeon), summing to 36 s.", "HSE06 single point with band energies (8 atoms, 45 k-points, bands at 2 k-points): 13 s on 16 vCPUs (AMD EPYC).", "r²SCAN+SOC single point with band energies (8 atoms, 36 k-points, with a search for the band edges over many further k-points): 7 s on 16 vCPUs (Intel Xeon).", "r²SCAN+SOC single point with independent-particle optics (8 atoms, 75 k-points, 4,800-point k-mesh for the optics, 148 bands): 9.4 min on 16 vCPUs (Intel Xeon).", "r²SCAN single point with independent-particle optics (8 atoms, 75 k-points, 4,800-point k-mesh for the optics, 74 bands): 84 s on 16 vCPUs (Intel Xeon).", "r²SCAN single point with independent-particle optics (8 atoms, 72 k-points, 36-point k-mesh for the optics, 74 bands, k·p interpolation between the k-points): 32 s on 4 vCPUs (Intel Xeon).", "Together these used 3.1 vCPU-hours."]}}